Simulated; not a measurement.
{"formula": "Zn3Co2Al4O12", "space_group": "C2/m", "property": "effective masses", "method": {"name": "r²SCAN+U without spin–orbit coupling or phonons, as the bare bands' conductivity masses, averaged over each edge's carriers at 300 K", "program": "The DFT code and BoltzTraP2 26.3.1"}, "notes": ["A carrier's mass is the harmonic mean over directions.", "The distance to the next band is the least at one k-point, among the states within 0.1 eV of the edge.", "The calculated cell is nearly 3 copies of a smaller one. That folds the bands, so the next band can be the same one, brought from another wavevector.", "The remaining notes are on the crystal's structure and ground state.", "In a compound of low-spin Fe, Co or Ni without moments, the gap in r²SCAN+U can be too wide as well as too narrow."], "caution": "Some of these results are doubtful; see the notes after them.", "structure": {"cell": {"a": 18.954, "b": 5.699, "c": 8.071, "beta": 115.07}, "sites": [["Zn", "4i", 0.0837, 0, 0.7114], ["Zn", "4i", 0.2489, 0, 0.622], ["Zn", "4i", 0.4174, 0, 0.0456], ["Co", "2a", 0, 0, 0], ["Co", "2d", 0, 0.5, 0.5], ["Co", "4i", 0.3331, 0, 0.3334], ["Al", "4e", 0.25, 0.25, 0], ["Al", "4i", 0.1666, 0, 0.1664], ["Al", "8j", 0.0834, 0.2503, 0.3333], ["O", "4i", 0.0101, 0, 0.2481], ["O", "4i", 0.157, 0, 0.3928], ["O", "4i", 0.176, 0, 0.9399], ["O", "4i", 0.3233, 0, 0.0854], ["O", "4i", 0.343, 0, 0.5812], ["O", "4i", 0.4899, 0, 0.7274], ["O", "8j", 0.0842, 0.2234, 0.0986], ["O", "8j", 0.0834, 0.2762, 0.5679], ["O", "8j", 0.2489, 0.2234, 0.234]], "relaxed_in": "r²SCAN+U (U = 2.3 eV on Co)", "starting_structure": "a guess, made by putting other elements into another crystal's structure, and relaxing or resizing it with learned potentials"}, "values": {"electron_mass_mₑ": 1.2, "electron_masses_by_direction_mₑ": {"at 19° from the normal to the ab plane": 0.98, "along b": 1.4, "at 19° from a": 1.5}, "electron_density_of_states_mass_mₑ": 1.9, "effective_density_of_conduction_states_at_300_K_per_cm3": 6.3e+19, "distance_to_the_next_conduction_band_eV": 0.09, "hole_mass_mₑ": 11, "hole_masses_by_direction_mₑ": {"at 8° from the normal to the bc plane": 5.9, "at 8° from c": 15, "along b": 27}, "hole_density_of_states_mass_mₑ": 17, "effective_density_of_valence_states_at_300_K_per_cm3": 1.8e+21, "distance_to_the_next_valence_band_eV": 0.0}, "ground_state": {"method": "r²SCAN+U", "program": "dft", "energy_above_hull_meV_per_atom": 0, "magnetic_order": "none"}, "notes_on_the_results": {"on_the_method": {"known_error": "We have no test on bands as narrow as its holes', whose masses depend strongly on the functional and the U, and whose real carriers often hop as small polarons."}}, "run_times": {"this_property": ["r²SCAN+U single point with band energies, 6 runs (42 atoms, 120 k-points): from 23 s (bands at 1 k-point) to 2.2 min (bands at 280 k-points) on 16 vCPUs (Intel Xeon), summing to 7.7 min.", "BoltzTraP2, band interpolation and Boltzmann transport (42 atoms, 16 bands, 547 irreducible k-points): 6 s on 4 vCPUs (Intel Xeon).", "Together these used 2.1 vCPU-hours."]}}